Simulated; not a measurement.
{"formula": "Rb2BiPuSe4", "space_group": "P2/m", "property": "effective masses", "method": {"name": "r²SCAN+rVV10 without spin–orbit coupling or phonons, as the bare bands' conductivity masses, averaged over each edge's carriers at 300 K", "program": "The DFT code and BoltzTraP2 26.3.1", "known_error": "We have no test on magnets or on bands as narrow as its electrons', whose masses depend strongly on the functional, and whose real carriers often hop as small polarons."}, "notes": ["A carrier's mass is the harmonic mean over directions.", "The distance to the next band is the least at one k-point, among the states within 0.1 eV of the edge.", "The moments are held in their order, which a real crystal may have lost at 300 K. Another order, even of nearly the same energy, can halve or double a heavy mass.", "Values are capped at 50 mₑ. A heavier mass is only rough, and the interpolation's noise can make it far too light.", "In reality an actinide's 5f bands are much changed by spin–orbit coupling and by correlation, which are left out, so the figures for any edge that is made of them are only a rough guide.", "The remaining notes are on the crystal's structure and ground state.", "A partly filled 5f shell has several states in r²SCAN, and a calculation can end in one that is up to 0.1 eV per atom above the lowest, with another gap and another ranking of the magnetic orders.", "r²SCAN puts the filled 5f levels of plutonium too high and the empty ones too low, so the real gap may be much wider than r²SCAN's.", "The ground state's two gaps alone don't show whether spin–orbit coupling has inverted the bands.", "With spin–orbit coupling a gap in r²SCAN+rVV10 is usually too narrow, unless the bands are inverted, so it needn't be nearer the real one than the gap without.", "r²SCAN+rVV10 can choose the wrong magnetic order, or give one to a crystal that really has none."], "caution": "Some of these results are doubtful; see the notes after them.", "structure": {"cell": {"a": 7.458, "b": 4.326, "c": 8.253, "beta": 107.56}, "sites": [["Rb", "1a", 0, 0, 0], ["Rb", "1e", 0.5, 0.5, 0], ["Bi", "1f", 0, 0.5, 0.5], ["Pu", "1g", 0.5, 0, 0.5], ["Se", "2m", 0.2367, 0, 0.7031], ["Se", "2n", 0.269, 0.5, 0.2987]], "relaxed_in": "r²SCAN+rVV10", "starting_structure": "a calculated one from the Alexandria database"}, "values": {"electron_mass_mₑ": 8.6, "electron_masses_by_direction_mₑ": {"along b": 2.9, "along c": "over 50", "normal to the bc plane": "over 50"}, "electron_density_of_states_mass_mₑ": 8.2, "effective_density_of_conduction_states_at_300_K_per_cm3": 5.9e+20, "distance_to_the_next_conduction_band_of_its_spin_eV": 0.14, "hole_mass_mₑ": 1.8, "hole_masses_by_direction_mₑ": {"along b": 0.61, "across that direction": "over 50"}, "hole_density_of_states_mass_mₑ": 5.1, "effective_density_of_valence_states_at_300_K_per_cm3": 2.9e+20, "distance_to_the_next_valence_band_of_its_spin_eV": 0.0}, "ground_state": {"method": "r²SCAN+rVV10", "program": "dft", "energy_above_hull_meV_per_atom": 0, "magnetic_order": "antiferromagnetic", "kind_of_order_is_decided_in_this_method": false}, "notes_on_the_results": {"notes": ["Spin–orbit coupling, which is left out, takes much of r²SCAN+rVV10's gap, so the real masses may be far from these, and even several times lighter.", "Electrons: 2.90 mₑ along b, 440 along c and 6000 normal to the bc plane, with a harmonic mean of 8.63. Their density-of-states mass, with all bands and valleys, is 8.20 mₑ. At the edge's own wavevector, the next band of its spin lies 0.18 eV higher. Among the states within 0.1 eV of the edge, that vertical distance falls to about 0.14 eV.", "Holes: 0.61 mₑ along b and over 92 across that direction, with a harmonic mean of 1.80. Their density-of-states mass, with all bands and valleys, is 5.12 mₑ. At the edge's own wavevector, the next band of its spin lies 0.16 eV lower. Among the states within 0.1 eV of the edge, that vertical distance falls to zero.", "The gap of these bands, 0.81 eV, is well under HSE06's, 1.93, so their edges may be other states than the real ones, or have other shapes.", "The magnetic cell is twice as large as the crystal's primitive cell. That folds the bands, so the next band can be the same one, brought from another wavevector.", "The remaining notes are on the crystal's structure and ground state.", "The ground state's moments on plutonium are the spins alone, without the orbital moments that spin–orbit coupling brings. The real moments on plutonium, and their order, may be quite different, or they may vanish.", "The magnetic order is undecided, since the lowest states are too close to rank with confidence.", "The gap depends on the order: in r²SCAN+rVV10 and on the same k-points, another state, with a net moment of 5.0 μB per formula unit, has a gap that is 0.07 eV narrower."]}, "run_times": {"this_property": ["r²SCAN+rVV10 single point with band energies, 5 runs (16 atoms, 80 k-points, spin-polarised): from 3.7 min (bands at 254 k-points) to 11 min (bands at 320 k-points) on 16 vCPUs (Intel Xeon), summing to 30 min.", "BoltzTraP2, band interpolation and Boltzmann transport (16 atoms, 12 bands, 475 irreducible k-points): 5 s on 4 vCPUs (Intel Xeon).", "Together these used 8.1 vCPU-hours."]}}